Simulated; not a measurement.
{"formula": "Na2LiZnBr5", "space_group": "Cmc2_1", "property": "orbital make-up of the electronic states", "method": {"name": "r²SCAN+rVV10, with Löwdin's projections of the states", "program": "our DFT code", "known_error": "In our tests on 61 crystals, our DFT code and VASP agreed within 0.05 eV on a centre and 1 point on a share nine times in ten, but another choice of orbitals often changes a share by 10 to 60% of itself, and typically moves a centre by 0.1 eV, or by 0.3 for an early metal's d and 0.7 for a metal's p."}, "notes": ["Our DFT code projects the states on free atoms' orbitals, made orthogonal by Löwdin's method, and our own script averages over energy, so counts and shares are approximate.", "A shell's centre is the mean energy of the middle 80% of its filled states, over all its element's atoms, and its marks are the means around their 10% and 90% points. Its count includes its share of the bonds, so a formally empty shell has one too.", "In our tests against measurement (in arXiv:1505.05245 and arXiv:2007.11150), r²SCAN put the d states of Zn and Cd 1.6 to 3.2 eV too high.", "Energies are from the valence-band top, and states are counted down to −17 eV. A shell may have gaps between its marks, so its centre is a mean and needn't be a level. Weight in a distant band can pull a mark far out, and the centre too.", "The shares of the highest filled and the lowest empty state are means over any states that are degenerate with them. Those within 0.3 eV can differ, since a flatter band nearby can outweigh that state.", "These states are calculated without spin–orbit coupling, which would split Br 4p.", "The remaining notes are on the crystal's structure and ground state.", "The gap of a halide in r²SCAN+rVV10 is typically 25 to 35% too narrow, by our tests."], "caution": "Some of these results are doubtful; see the notes after them.", "structure": {"cell": {"a": 3.928, "b": 18.466, "c": 12.531}, "sites": [["Na", "4a", 0, 0.1326, 0], ["Na", "4a", 0, 0.1364, 0.3551], ["Li", "4a", 0, 0.2171, 0.7127], ["Zn", "4a", 0, 0.438, 0.1047], ["Br", "4a", 0, 0.0409, 0.7135], ["Br", "4a", 0, 0.2988, 0.3471], ["Br", "4a", 0, 0.3534, 0.6818], ["Br", "4a", 0, 0.3138, 0.0461], ["Br", "4a", 0, 0.4959, 0.4441]], "relaxed_in": "r²SCAN+rVV10", "starting_structure": "a calculated one from the Alexandria database"}, "values": {"filled_shells": {"Zn 3d": {"electrons_per_atom": 10.0, "centre_eV": -5.75, "lower_mark_eV": -6.0, "upper_mark_eV": -5.0}, "Br 4p": {"electrons_per_atom": 5.7, "centre_eV": -1.38, "lower_mark_eV": -3.2, "upper_mark_eV": -0.3}}, "shares_within_0.3_eV_of_the_valence_band_top_percent": {"Br 4p": 98, "Zn 3d": 1, "the rest": 1}, "shares_within_0.3_eV_of_the_conduction_band_bottom_percent": {"Br 4p": 19, "the rest": 81}, "shares_of_the_highest_filled_state_percent": {"Br 4p": 99}, "shares_of_the_lowest_empty_state_percent": {"Br 4p": 16, "the rest": 84}}, "ground_state": {"method": "r²SCAN+rVV10", "program": "our DFT code", "energy_above_hull_meV_per_atom": 37, "magnetic_order": "none"}, "notes_on_the_results": {"notes": ["The rest of the states lies in shells that aren't named, such as most elements' outer s, or in no orbital, as between the atoms. At the conduction-band bottom it is so large that the named shells are a poor description. Most metals' empty p shells aren't projected on, so their neighbours' counts and shares take in part of that weight.", "The remaining notes are on the crystal's structure and ground state.", "The crystal's relaxation moved far from the starting structure."]}, "run_times": {"this_property": ["Our DFT code, r²SCAN+rVV10 single point with density of states (18 atoms, 147 k-points, 1,125-point k-mesh for the density of states): 2.6 min on 16 vCPUs (Intel Xeon)."]}}